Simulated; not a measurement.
{"formula": "KNiAl2(PO4)3·2H2O", "space_group": "C2/c", "property": "band gap", "method": {"name": "HSE06, without phonons or spin–orbit coupling", "program": "dft", "known_error": "In our tests on 44 magnetic insulators of 3d metals, HSE06 missed the measured gap, mostly an edge of absorption, by 0.7 eV on average, and was usually too wide."}, "notes": ["The least direct gap is taken within one spin.", "Excitations within a partly filled d shell can absorb light far below this gap.", "Coordinates of k are in the reciprocal axes of the conventional cell.", "The remaining notes are on the crystal's structure and ground state.", "r²SCAN+U can choose the wrong magnetic order, or give one to a crystal that really has none."], "caution": "The crystal's structure or ground state is in some doubt; see the notes after the results.", "values": {"band_gap_eV": 6.05, "gap_type": "between opposite spins", "valence_top_at": "Γ", "conduction_bottom_at": "zone-boundary point k = (0.5, 0.5, −0.5)", "least_direct_gap_eV": 6.07, "least_direct_gap_at": "zone-boundary point k = (0.5, 0.5, 0)", "sizes_of_the_largest_moments_within_atomic_spheres_μB": {"Ni": 1.74}}, "structure": {"cell": {"a": 13.067, "b": 10.074, "c": 8.709, "beta": 107.88}, "sites": [["K", "4e", 0, 0.1361, 0.25], ["Ni", "4e", 0, 0.7777, 0.25], ["Al", "8f", 0.1712, 0.4234, 0.5724], ["H", "8f", 0.1461, 0.2773, 0.0471], ["H", "8f", 0.1498, 0.127, 0.9985], ["P", "4e", 0, 0.5027, 0.25], ["P", "8f", 0.2086, 0.1247, 0.6751], ["O", "8f", 0.0621, 0.4121, 0.3876], ["O", "8f", 0.0727, 0.3996, 0.6946], ["O", "8f", 0.0963, 0.0957, 0.6822], ["O", "8f", 0.1026, 0.2038, 0.9878], ["O", "8f", 0.2052, 0.4171, 0.1655], ["O", "8f", 0.2257, 0.0462, 0.5332], ["O", "8f", 0.2323, 0.2723, 0.6574]], "relaxed_in": "r²SCAN+U (U = 2.4 eV on Ni)", "starting_structure": "a calculated one from the Materials Project"}, "ground_state": {"method": "r²SCAN+U", "program": "dft", "energy_above_hull_meV_per_atom": 0, "band_gap_eV": 4.73, "magnetic_order": "ferromagnetic", "kind_of_order_is_decided_in_this_method": false}, "notes_on_the_results": {"notes": ["The valence top is in the majority spin, and the conduction bottom in the other.", "The remaining notes are on the crystal's structure and ground state.", "The magnetic order is undecided, since the lowest states are too close to rank with confidence."]}, "run_times": {"this_property": ["HSE06 single point with band energies (50 atoms, 12 k-points, bands at 6 k-points, spin-polarised): 2.5 min on 16 vCPUs (AMD EPYC)."]}}